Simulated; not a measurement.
{"formula": "NaC2O2", "space_group": "P2_1/c", "property": "phonon spectrum", "method": {"name": "harmonic phonons by finite displacements in r²SCAN", "program": "The DFT code for the forces and phonopy 4.13 for the interpolation, with our own scripts for the force constants and sums", "known_error": "In our tests of r²SCAN on insulators without moments, the highest optical frequency at Γ, without any longitudinal shift, was typically 1.3% from the measured one (91 crystals) and the entropy at 298 K 1.2% (62), with nine in ten within about 6 and 4%, but one soft polar mode was 30% too low."}, "notes": ["The force constants are from frozen waves at 8 distinct wavevectors, on a superlattice that is at least 6 Å across.", "The LO–TO splitting is from Born charges and ε∞ found by perturbation theory with r²SCAN.", "On a superlattice under 10 Å across the displacements may be off by 5% or more, since it has few of the long waves on which they rest.", "The sums over the modes are given whether or not the crystal survives to each temperature, and leave out anharmonicity and thermal expansion.", "An instability between the calculated wavevectors could be missed, as could a weak one to a uniform strain.", "The Debye temperature is that of a Debye spectrum with the same mean frequency, and can lie far from the usual one, which rests on the sound waves.", "The dispersion's lines are in the reciprocal axes of the conventional cell, and run from Γ up to the wave that doubles the primitive cell. A point with * is interpolated, which is least sure for the lowest branches, and can make a real mode imaginary. At ζ = 0 the longitudinal modes have their shift for that direction. On a superlattice under 10 Å across, a low mode with * can be off by half or more, as one was in our test of HfVGe.", "Wavevectors q are in the reciprocal axes of the conventional cell.", "The remaining notes are on the crystal's structure and ground state.", "The gap in r²SCAN is typically 20 to 30% too narrow, by our tests."], "structure": {"cell": {"a": 3.476, "b": 6.79, "c": 10.266, "beta": 91.38}, "sites": [["Na", "4e", 0.2098, 0.0614, 0.3492], ["C", "4e", 0.3884, 0.6418, 0.4999], ["C", "4e", 0.4009, 0.0193, 0.9047], ["O", "4e", 0.2595, 0.6865, 0.0048], ["O", "4e", 0.2846, 0.0507, 0.79]], "relaxed_in": "r²SCAN", "starting_structure": "a calculated one from the Materials Project"}, "values": {"has_imaginary_modes": false, "highest_frequency_cm-1": 1827, "optical_frequencies_at_gamma_cm-1": [77, 80, 88, 100, 105, 111, 111, 143, 144, 157, 159, 163, 164, 174, 196, 196, 198, 201, 208, 213, 216, 225, 245, 270, 271, 285, 309, 333, 349, 367, 371, 655, 657, 660, 661, 668, 668, 735, 735, 806, 806, 858, 858, 1096, 1098, 1107, 1107, 1111, 1112, 1534, 1544, 1557, 1606, 1635, 1671, 1826, 1827], "frequencies_at_zone_boundary_cm-1": {"q = (0, 0, 1/2)": [43, 43, 51, 51, 72, 72, 103, 103, 119, 119, 135, 135, 159, 159, 168, 168, 184, 184, 196, 196, 203, 203, 217, 217, 251, 251, 280, 280, 295, 295, 347, 347, 371, 371, 656, 656, 661, 661, 668, 668, 735, 735, 806, 806, 858, 858, 1098, 1098, 1107, 1107, 1112, 1112, 1546, 1546, 1616, 1616, 1661, 1661, 1826, 1826], "q = (0, 1/2, 0)": [60, 60, 76, 76, 85, 85, 93, 93, 119, 119, 132, 132, 161, 161, 174, 174, 183, 183, 196, 196, 204, 204, 220, 220, 246, 246, 276, 276, 310, 310, 346, 346, 360, 360, 653, 653, 661, 661, 668, 668, 733, 733, 806, 806, 858, 858, 1098, 1098, 1107, 1107, 1113, 1113, 1566, 1566, 1609, 1609, 1659, 1659, 1826, 1826], "q = (0, 1/2, 1/2)": [68, 68, 70, 70, 79, 79, 96, 96, 132, 132, 133, 133, 159, 159, 168, 168, 178, 178, 203, 203, 213, 213, 218, 218, 225, 225, 276, 276, 328, 328, 342, 342, 360, 360, 653, 653, 661, 661, 668, 668, 733, 733, 806, 806, 858, 858, 1098, 1098, 1107, 1107, 1113, 1113, 1548, 1548, 1632, 1632, 1647, 1647, 1826, 1826], "q = (1/2, 1/2, 1/2)": [85, 85, 106, 106, 109, 109, 124, 124, 145, 145, 154, 154, 166, 166, 190, 190, 199, 199, 208, 208, 219, 219, 222, 222, 234, 234, 297, 297, 298, 298, 340, 340, 359, 359, 652, 652, 660, 660, 674, 674, 734, 734, 812, 812, 858, 858, 1095, 1095, 1107, 1107, 1112, 1112, 1518, 1518, 1549, 1549, 1627, 1627, 1810, 1810], "q = (1/2, 1/2, 0)": [85, 85, 105, 105, 108, 108, 125, 125, 144, 144, 155, 155, 167, 167, 190, 190, 198, 198, 209, 209, 212, 212, 227, 227, 234, 234, 287, 287, 307, 307, 342, 342, 356, 356, 652, 652, 660, 660, 674, 674, 734, 734, 812, 812, 858, 858, 1095, 1095, 1107, 1107, 1112, 1112, 1521, 1521, 1546, 1546, 1627, 1627, 1810, 1810], "q = (1/2, 0, 0)": [88, 96, 98, 101, 108, 115, 128, 136, 147, 154, 155, 162, 166, 173, 182, 189, 202, 203, 210, 215, 215, 217, 219, 221, 228, 240, 290, 292, 293, 300, 340, 345, 359, 361, 650, 651, 660, 661, 674, 674, 731, 733, 812, 812, 858, 858, 1095, 1095, 1107, 1107, 1112, 1113, 1511, 1525, 1533, 1546, 1623, 1634, 1810, 1811], "q = (1/2, 0, 1/2)": [94, 94, 101, 101, 107, 107, 140, 140, 143, 143, 161, 161, 168, 168, 192, 192, 204, 204, 209, 209, 212, 212, 224, 224, 232, 232, 292, 292, 295, 295, 343, 343, 360, 360, 651, 651, 660, 660, 674, 674, 733, 733, 812, 812, 858, 858, 1095, 1095, 1107, 1107, 1112, 1112, 1519, 1519, 1539, 1539, 1629, 1629, 1810, 1810]}, "dispersion_cm-1": {"(ζ, 0, 0)": {"ζ = 0": [0, 0, 0, 77, 80, 88, 100, 105, 111, 111, 143, 144, 157, 159, 163, 164, 189, 196, 196, 199, 201, 208, 213, 216, 231, 245, 270, 285, 309, 310, 333, 353, 367, 371, 655, 657, 660, 661, 668, 668, 735, 735, 806, 806, 858, 858, 1098, 1098, 1107, 1107, 1111, 1112, 1544, 1555, 1579, 1606, 1635, 1671, 1826, 1827], "ζ = 1/4*": [66, 70, 77, 86, 98, 106, 110, 113, 141, 141, 154, 154, 161, 163, 176, 180, 183, 195, 201, 205, 207, 214, 217, 219, 233, 238, 284, 285, 304, 305, 337, 349, 362, 364, 651, 653, 662, 662, 669, 670, 732, 734, 809, 809, 858, 858, 1096, 1097, 1107, 1108, 1111, 1113, 1532, 1539, 1561, 1562, 1630, 1651, 1817, 1819], "ζ = 1/2": [88, 96, 98, 101, 108, 115, 128, 136, 147, 154, 155, 162, 166, 173, 182, 189, 202, 203, 210, 215, 215, 217, 219, 221, 228, 240, 290, 292, 293, 300, 340, 345, 359, 361, 650, 651, 660, 661, 674, 674, 731, 733, 812, 812, 858, 858, 1095, 1095, 1107, 1107, 1112, 1113, 1511, 1525, 1533, 1546, 1623, 1634, 1810, 1811]}, "(0, ζ, 0)": {"ζ = 0": [0, 0, 0, 77, 80, 88, 100, 105, 111, 113, 144, 148, 157, 163, 164, 164, 174, 196, 198, 201, 208, 213, 213, 225, 245, 252, 271, 281, 285, 309, 334, 349, 367, 371, 655, 657, 660, 661, 668, 668, 735, 735, 806, 806, 858, 858, 1096, 1099, 1107, 1107, 1111, 1113, 1534, 1557, 1599, 1635, 1653, 1671, 1826, 1827], "ζ = 1/4*": [31, 42, 61, 76, 86, 88, 97, 103, 113, 117, 126, 145, 155, 164, 166, 176, 179, 190, 196, 202, 206, 208, 215, 223, 243, 251, 273, 278, 297, 312, 337, 350, 363, 368, 652, 656, 660, 661, 668, 668, 733, 735, 806, 806, 858, 858, 1097, 1098, 1107, 1107, 1112, 1112, 1545, 1576, 1589, 1629, 1654, 1667, 1826, 1826], "ζ = 1/2": [60, 60, 76, 76, 85, 85, 93, 93, 119, 119, 132, 132, 161, 161, 174, 174, 183, 183, 196, 196, 204, 204, 220, 220, 246, 246, 276, 276, 310, 310, 346, 346, 360, 360, 653, 653, 661, 661, 668, 668, 733, 733, 806, 806, 858, 858, 1098, 1098, 1107, 1107, 1113, 1113, 1566, 1566, 1609, 1609, 1659, 1659, 1826, 1826]}, "(0, 0, ζ)": {"ζ = 0": [0, 0, 0, 77, 80, 88, 100, 105, 111, 111, 143, 144, 157, 159, 163, 164, 174, 196, 196, 201, 207, 208, 213, 216, 245, 252, 270, 285, 288, 309, 333, 356, 367, 375, 655, 657, 660, 661, 668, 668, 735, 735, 806, 806, 858, 858, 1098, 1098, 1107, 1107, 1112, 1112, 1544, 1549, 1606, 1635, 1641, 1671, 1826, 1827], "ζ = 1/4*": [23, 24, 41, 70, 71, 78, 104, 106, 114, 119, 134, 143, 157, 160, 163, 168, 177, 191, 196, 200, 200, 210, 214, 218, 248, 252, 273, 285, 288, 304, 338, 354, 368, 374, 655, 657, 660, 661, 668, 668, 735, 735, 806, 806, 858, 858, 1098, 1098, 1107, 1107, 1112, 1112, 1545, 1548, 1609, 1626, 1650, 1669, 1826, 1826], "ζ = 1/2": [43, 43, 51, 51, 72, 72, 103, 103, 119, 119, 135, 135, 159, 159, 168, 168, 184, 184, 196, 196, 203, 203, 217, 217, 251, 251, 280, 280, 295, 295, 347, 347, 371, 371, 656, 656, 661, 661, 668, 668, 735, 735, 806, 806, 858, 858, 1098, 1098, 1107, 1107, 1112, 1112, 1546, 1546, 1616, 1616, 1661, 1661, 1826, 1826]}}, "density_of_states": {"bin_width_cm-1": 100, "percent_of_modes": [8, 23, 17, 9, 0, 0, 10, 3, 7, 0, 3, 7, 0, 0, 0, 6, 4, 0, 3]}, "mean_frequency_cm-1": 587, "mean_frequency_by_element_cm-1": {"Na": 178, "C": 915, "O": 464}, "debye_temperature_of_the_mean_frequency_K": 1127, "widest_gap_cm-1": 398, "branch_groups": [{"branches": 26, "range_cm-1": [0, 264], "kinetic_energy_percent": {"Na": 45, "O": 40, "C": 15}}, {"branches": 8, "range_cm-1": [270, 375], "kinetic_energy_percent": {"O": 78, "C": 17}}, {"branches": 6, "range_cm-1": [648, 674], "kinetic_energy_percent": {"C": 66, "O": 34}}, {"branches": 2, "range_cm-1": [729, 737], "kinetic_energy_percent": {"O": 76, "C": 23}}, {"branches": 2, "range_cm-1": [806, 812], "kinetic_energy_percent": {"C": 96}}, {"branches": 2, "range_cm-1": [858, 858], "kinetic_energy_percent": {"C": 86, "O": 14}}, {"branches": 2, "range_cm-1": [1095, 1099], "kinetic_energy_percent": {"C": 70, "O": 30}}, {"branches": 4, "range_cm-1": [1107, 1113], "kinetic_energy_percent": {"C": 86, "O": 14}}, {"branches": 6, "range_cm-1": [1511, 1671], "kinetic_energy_percent": {"C": 72, "O": 28}}, {"branches": 2, "range_cm-1": [1810, 1827], "kinetic_energy_percent": {"C": 76, "O": 23}}], "zero_point_energy_meV_per_atom": 109.2, "vibrational_free_energy_meV_per_atom": {"50 K": 109, "100 K": 107, "200 K": 98, "298 K": 83, "600 K": 6, "1000 K": -143}, "vibrational_entropy_J_per_K_mol_atoms": {"50 K": 1.4, "100 K": 5.1, "200 K": 12.2, "298 K": 17.8, "600 K": 30.2, "1000 K": 41.3}, "isochoric_heat_capacity_J_per_K_mol_atoms": {"50 K": 3.1, "100 K": 7.8, "200 K": 12.6, "298 K": 15.4, "600 K": 20.2, "1000 K": 22.7}, "isochoric_specific_heat_at_298_K_J_per_g_K": 0.972, "mean_on_site_force_constant_N_per_m": {"Na": 48, "C": 784, "O": 394}, "rms_displacement_along_one_axis_at_298_K_Å": {"Na": 0.132, "C": 0.109, "O": 0.133}, "rms_displacement_along_one_axis_at_0_K_Å": {"Na": 0.069, "C": 0.058, "O": 0.07}, "rms_displacement_by_axis_at_298_K_Å": {"Na": {"a": 0.127, "b": 0.143, "c": 0.126}, "C": {"a": 0.111, "b": 0.108, "c": 0.107}, "O": {"a": 0.14, "b": 0.135, "c": 0.124}}}, "ground_state": {"method": "r²SCAN", "program": "dft", "energy_above_hull_meV_per_atom": 265, "magnetic_order": "none"}, "notes_on_the_results": {"notes": ["The optical frequencies at Γ are without the shift of the longitudinal modes, which takes none above the highest.", "The zone's boundary is listed only where a wave doubles the cell. The softest mode there has 44% of its kinetic energy on O, 29% on Na and 27% on C. O moves furthest."]}, "run_times": {"this_property": ["r²SCAN single point (20 atoms, 64 k-points): 9 s on 4 vCPUs (AMD EPYC).", "r²SCAN single point, 138 runs: from 4 s (20 atoms, 64 k-points) to 49 s (40 atoms, 32 k-points) on 16 vCPUs, summing to 32 min.", "r²SCAN DFPT permittivity and Born charges with their ground state (20 atoms, 60 k-points, further k-points of its own for the field's response): 14 s on 16 vCPUs (Intel Xeon).", "phonopy, phonon spectrum and thermal properties from given force constants (20 atoms): 13 s on 4 vCPUs (Intel Xeon).", "phonopy, phonon density of states from given force constants (20 atoms): 5 s on 4 vCPUs (Intel Xeon).", "phonopy, phonon dispersion from given force constants (20 atoms): 1 s on 4 vCPUs (Intel Xeon).", "Together these used 8.6 vCPU-hours."]}}